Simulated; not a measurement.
{"formula": "Ti5SiB2", "space_group": "I4/mcm", "property": "a calculation that gave no result", "of": {"calculation": "magnetocrystalline anisotropy", "settings": {"functional": "r2SCAN", "self-consistent": false}}, "method": {"name": "magnetocrystalline anisotropy, for the crystal as relaxed in r²SCAN", "program": "dft"}, "notes": ["The remaining notes are on the crystal's structure and ground state.", "r²SCAN can give a metal moments that are too large, or that the real one lacks, and can choose the wrong order."], "structure": {"cell": {"a": 6.122, "c": 11.467}, "sites": [["Ti", "4c", 0, 0, 0], ["Ti", "16l", 0.1723, 0.6723, 0.1358], ["Si", "4a", 0, 0, 0.25], ["B", "8h", 0.3917, 0.8917, 0]], "relaxed_in": "r²SCAN", "starting_structure": "a calculated one from the Open Quantum Materials Database"}, "ground_state": {"method": "r²SCAN", "program": "dft", "energy_above_hull_meV_per_atom": 45, "magnetic_order": "ferromagnetic"}, "notes_on_the_results": {"notes": ["The anisotropy is not settled, since the spins' response to spin–orbit coupling could not be solved."]}, "run_times": {"this_calculation": ["r²SCAN single point with force-theorem magnetic anisotropy, stopped by an error (16 atoms, 6×6×6 k-mesh, spin-polarised): 23 s on 16 vCPUs (AMD EPYC)."]}}